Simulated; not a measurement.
{"series": "HfO2 with 2n Sc on cation sites and n anion vacancies, in a cell of 32 formula units, as a (001) film at -2% strain", "what_changes": "the number n", "about": "These values are gathered from the members' own records, and the series may have further members that aren't given here. A pair of members is compared in the methods that have both. The methods disagree on it if two put it in opposite orders, each by more than any stated margin, and it's otherwise too close to tell if one is within that margin. Signs are counted likewise. A percentage is null where the mean size is within the margin. Agreement between methods doesn't show that they're right.", "quantities": [{"quantity": "the monoclinic (P2₁/c) phase's energy over that of the polar phase in the film's named orientation, in meV per formula unit", "methods_and_checks": ["DFT, from structures that the learned potential PET-MAD proposed. Each semilocal functional has its own relaxations, and any other method is a single point on those of r²SCAN+rVV10. A film is a bulk cell, strained from its own composition's stress-free polar phase. This phase takes its lowest orientation on that plane in r²SCAN+rVV10, while the polar one that it's set against isn't turned. The other methods mostly keep that orientation, which needn't be their lowest. The nearest checks against measurements follow, for r²SCAN+rVV10. The tetragonal phase's energy over the monoclinic's at 0 K, against the heats of that change in hot HfO2 and ZrO2: 28% too high on 2 values (mark 30%); the change is 98% off. This missed our marks. Whether the dopants with which one lab found a high remanent polarisation (Y, La, Sr, Ba, Nd, Sm and Er) favour polar over monoclinic HfO2, at 6.25%, more than those with a low one (Al, Ga, In, Mg, Co and Ni): 42 of 42 pairs go the right way. This met our marks. The order within either group wasn't tested. Which way HfO2's phases move with more Y, Sr, Ba, Mg or Ce, against experiment: 5 of 6 go the right way. This met our marks. The wrong one is Mg's."], "members": [{"member": "n = 0 (Hf32O64)", "r²SCAN+rVV10": -36.4, "r²SCAN": -52.6, "PBEsol": -51.6, "LDA": -40.5, "HSE06": -56.7, "RPA@r²SCAN": -33.0}, {"member": "n = 1 (Hf30Sc2O63)", "r²SCAN+rVV10": -34.4, "r²SCAN": -49.7, "PBEsol": -48.3, "LDA": -37.3, "HSE06": -54.0}, {"member": "n = 2 (Hf28Sc4O62)", "r²SCAN": -41.9, "PBEsol": -40.0, "LDA": -28.1, "HSE06": -46.4}]}, {"quantity": "the tetragonal (P4₂/nmc) phase's energy over that of the polar phase in the film's named orientation, in meV per formula unit", "methods_and_checks": ["DFT, from structures that the learned potential PET-MAD proposed. Each semilocal functional has its own relaxations, and any other method is a single point on those of r²SCAN+rVV10. A film is a bulk cell, strained from its own composition's stress-free polar phase. This phase takes its lowest orientation on that plane in r²SCAN+rVV10, while the polar one that it's set against isn't turned. The other methods mostly keep that orientation, which needn't be their lowest. The nearest checks against measurements follow, for r²SCAN+rVV10. The tetragonal phase's energy over the monoclinic's at 0 K, against the heats of that change in hot HfO2 and ZrO2: 28% too high on 2 values (mark 30%); the change is 98% off. This missed our marks. Whether the dopants with which one lab found a high remanent polarisation (Y, La, Sr, Ba, Nd, Sm and Er) favour polar over monoclinic HfO2, at 6.25%, more than those with a low one (Al, Ga, In, Mg, Co and Ni): 42 of 42 pairs go the right way. This met our marks. The order within either group wasn't tested. Which way HfO2's phases move with more Y, Sr, Ba, Mg or Ce, against experiment: 5 of 6 go the right way. This met our marks. The wrong one is Mg's."], "members": [{"member": "n = 0 (Hf32O64)", "r²SCAN+rVV10": 74.9, "r²SCAN": 77.1, "PBEsol": 68.4, "LDA": 60.4, "HSE06": 61.9, "RPA@r²SCAN": 68.8}, {"member": "n = 1 (Hf30Sc2O63)", "r²SCAN+rVV10": 51.0, "r²SCAN": 56.8, "PBEsol": 47.0, "LDA": 34.2, "HSE06": 45.5}, {"member": "n = 2 (Hf28Sc4O62)", "r²SCAN": 5.0, "PBEsol": -1.4, "LDA": -12.5, "HSE06": -6.9}]}, {"quantity": "the best-oriented polar phase's energy over that of the polar phase in the film's named orientation, in meV per formula unit", "methods_and_checks": ["DFT, from structures that the learned potential PET-MAD proposed. Each semilocal functional has its own relaxations, and any other method is a single point on those of r²SCAN+rVV10. A film is a bulk cell, strained from its own composition's stress-free polar phase. This phase takes its lowest orientation on that plane in r²SCAN+rVV10, while the polar one that it's set against isn't turned. The other methods mostly keep that orientation, which needn't be their lowest. The nearest checks against measurements follow, for r²SCAN+rVV10. The tetragonal phase's energy over the monoclinic's at 0 K, against the heats of that change in hot HfO2 and ZrO2: 28% too high on 2 values (mark 30%); the change is 98% off. This missed our marks. Whether the dopants with which one lab found a high remanent polarisation (Y, La, Sr, Ba, Nd, Sm and Er) favour polar over monoclinic HfO2, at 6.25%, more than those with a low one (Al, Ga, In, Mg, Co and Ni): 42 of 42 pairs go the right way. This met our marks. The order within either group wasn't tested. Which way HfO2's phases move with more Y, Sr, Ba, Mg or Ce, against experiment: 5 of 6 go the right way. This met our marks. The wrong one is Mg's."], "members": [{"member": "n = 0 (Hf32O64)", "r²SCAN+rVV10": -24.0, "r²SCAN": -22.9, "PBEsol": -22.9, "LDA": -24.3, "HSE06": -34.7, "RPA@r²SCAN": -24.8}, {"member": "n = 1 (Hf30Sc2O63)", "r²SCAN+rVV10": -25.8, "r²SCAN": -24.8, "PBEsol": -24.7, "LDA": -26.0, "HSE06": -34.8}, {"member": "n = 2 (Hf28Sc4O62)", "r²SCAN": -24.2, "PBEsol": -23.7, "LDA": -24.8, "HSE06": -32.5}]}, {"quantity": "the polar phase's gap, in eV", "methods_and_checks": ["DFT, from structures that the learned potential PET-MAD proposed. Each semilocal functional has its own relaxations, and any other method is a single point on those of r²SCAN+rVV10. A film is a bulk cell, strained from its own composition's stress-free polar phase. The gap counts a defect's level. The nearest checks against measurements follow. The HSE06 gap, against a film of Hf0.5Zr0.5O2: 6% too high on 1 value (mark 10%). This met our marks."], "members": [{"member": "n = 0 (Hf32O64)", "r²SCAN+rVV10": 4.96, "r²SCAN": 4.97, "PBEsol": 4.35, "LDA": 4.32, "HSE06": 6.13, "G₀W₀@r²SCAN": 6.52}, {"member": "n = 1 (Hf30Sc2O63)", "r²SCAN+rVV10": 3.86, "r²SCAN": 3.95, "PBEsol": 3.47, "LDA": 3.41, "HSE06": 5.02}, {"member": "n = 2 (Hf28Sc4O62)", "r²SCAN+rVV10": 4.26, "r²SCAN": 4.32, "PBEsol": 3.78, "LDA": 3.75, "HSE06": 5.4}], "agreement": {"margin": 0.03, "all methods": {"on_each_member's_sign": {"agree": 3, "disagree": 0}, "on_each_pair's_order": {"agree": 3, "disagree": 0}}, "r²SCAN against r²SCAN+rVV10": {"on_each_member's_sign": {"agree": 3, "disagree": 0}, "on_each_pair's_order": {"agree": 3, "disagree": 0}, "mean_difference": 0.0533, "mean_absolute_difference_as_percent_of_the_mean_size": 1.2, "mean_absolute_difference_in_changes_between_members_as_percent_of_their_mean_size": 7.3}, "PBEsol against r²SCAN+rVV10": {"on_each_member's_sign": {"agree": 3, "disagree": 0}, "on_each_pair's_order": {"agree": 3, "disagree": 0}, "mean_difference": -0.493, "mean_absolute_difference_as_percent_of_the_mean_size": 11.3, "mean_absolute_difference_in_changes_between_members_as_percent_of_their_mean_size": 20.0}, "LDA against r²SCAN+rVV10": {"on_each_member's_sign": {"agree": 3, "disagree": 0}, "on_each_pair's_order": {"agree": 3, "disagree": 0}, "mean_difference": -0.533, "mean_absolute_difference_as_percent_of_the_mean_size": 12.2, "mean_absolute_difference_in_changes_between_members_as_percent_of_their_mean_size": 17.3}, "HSE06 against r²SCAN+rVV10": {"on_each_member's_sign": {"agree": 3, "disagree": 0}, "on_each_pair's_order": {"agree": 3, "disagree": 0}, "mean_difference": 1.16, "mean_absolute_difference_as_percent_of_the_mean_size": 26.5, "mean_absolute_difference_in_changes_between_members_as_percent_of_their_mean_size": 2.7}}}, {"quantity": "the barrier to uniform reversal by the tetragonal structure, in meV per formula unit", "methods_and_checks": ["DFT, from structures that the learned potential PET-MAD proposed. Each semilocal functional has its own relaxations, and any other method is a single point on those of r²SCAN+rVV10. A film is a bulk cell, strained from its own composition's stress-free polar phase. A barrier is its top over the starting state, so it leaves out the larger climb from any lower structure on the way. Barriers have no measured values. The nearest checks against measurements follow, for r²SCAN+rVV10. The steepest slope of a uniform reversal's energy against its polarisation, on the route where it's least, against the coercive fields along c of (111) HfO2 films with Ce, Y or Zr: 7.7 times as large on 5 values (mark 50%). This missed our marks. Films switch by nuclei and moving walls."], "members": [{"member": "n = 0 (Hf32O64)", "r²SCAN+rVV10": 90.6, "r²SCAN": 90.0, "PBEsol": 83.0, "LDA": 80.6, "HSE06": 81.9, "RPA@r²SCAN": 85.4}, {"member": "n = 1 (Hf30Sc2O63)", "r²SCAN+rVV10": 67.3, "r²SCAN": 68.4, "PBEsol": 62.0, "LDA": 57.7, "HSE06": 60.6}, {"member": "n = 2 (Hf28Sc4O62)", "r²SCAN+rVV10": 54.7, "r²SCAN": 56.4, "PBEsol": 51.7, "LDA": 46.3, "HSE06": 50.0}], "agreement": {"margin": 2.0, "all methods": {"on_each_member's_sign": {"agree": 3, "disagree": 0}, "on_each_pair's_order": {"agree": 3, "disagree": 0}}, "r²SCAN against r²SCAN+rVV10": {"on_each_member's_sign": {"agree": 3, "disagree": 0}, "on_each_pair's_order": {"agree": 3, "disagree": 0}, "mean_difference": 0.733, "mean_absolute_difference_as_percent_of_the_mean_size": 1.6, "mean_absolute_difference_in_changes_between_members_as_percent_of_their_mean_size": 6.4}, "PBEsol against r²SCAN+rVV10": {"on_each_member's_sign": {"agree": 3, "disagree": 0}, "on_each_pair's_order": {"agree": 3, "disagree": 0}, "mean_difference": -5.3, "mean_absolute_difference_as_percent_of_the_mean_size": 7.5, "mean_absolute_difference_in_changes_between_members_as_percent_of_their_mean_size": 12.8}, "LDA against r²SCAN+rVV10": {"on_each_member's_sign": {"agree": 3, "disagree": 0}, "on_each_pair's_order": {"agree": 3, "disagree": 0}, "mean_difference": -9.33, "mean_absolute_difference_as_percent_of_the_mean_size": 13.2, "mean_absolute_difference_in_changes_between_members_as_percent_of_their_mean_size": 4.5}, "HSE06 against r²SCAN+rVV10": {"on_each_member's_sign": {"agree": 3, "disagree": 0}, "on_each_pair's_order": {"agree": 3, "disagree": 0}, "mean_difference": -6.7, "mean_absolute_difference_as_percent_of_the_mean_size": 9.5, "mean_absolute_difference_in_changes_between_members_as_percent_of_their_mean_size": 11.1}}}, {"quantity": "the barrier to uniform reversal across the cation planes, in meV per formula unit", "methods_and_checks": ["DFT, from structures that the learned potential PET-MAD proposed. Each semilocal functional has its own relaxations, and any other method is a single point on those of r²SCAN+rVV10. A film is a bulk cell, strained from its own composition's stress-free polar phase. A barrier is its top over the starting state, so it leaves out the larger climb from any lower structure on the way. Barriers have no measured values. The nearest checks against measurements follow, for r²SCAN+rVV10. The steepest slope of a uniform reversal's energy against its polarisation, on the route where it's least, against the coercive fields along c of (111) HfO2 films with Ce, Y or Zr: 7.7 times as large on 5 values (mark 50%). This missed our marks. Films switch by nuclei and moving walls."], "members": [{"member": "n = 0 (Hf32O64)", "note": "Its own record lists a doubt. In LDA the band across the cation planes settled on another way than in r²SCAN+rVV10, so its top (142.1 meV per formula unit) isn't counted as this route's barrier.", "r²SCAN+rVV10": 164.6, "r²SCAN": 173.9, "PBEsol": 168.0, "HSE06": 188.9, "RPA@r²SCAN": 181.8}, {"member": "n = 1 (Hf30Sc2O63)", "r²SCAN+rVV10": 146.1, "r²SCAN": 155.9, "PBEsol": 142.6, "LDA": 141.3, "HSE06": 164.1}, {"member": "n = 2 (Hf28Sc4O62)", "note": "Its own record lists a doubt. On the route across the cation planes, in r²SCAN+rVV10, r²SCAN, PBEsol and LDA, an atom ends on another site than its own, as when it fills a vacancy. That hop is part of the route's energies and of the charge that it moves.", "r²SCAN+rVV10": 152.8, "r²SCAN": 157.2, "PBEsol": 148.8, "LDA": 156.0, "HSE06": 168.6}], "agreement": {"margin": 2.0, "all methods": {"on_each_member's_sign": {"agree": 3, "disagree": 0}, "on_each_pair's_order": {"agree": 2, "disagree": 0, "too_close_to_tell": 1}}, "r²SCAN against r²SCAN+rVV10": {"on_each_member's_sign": {"agree": 3, "disagree": 0}, "on_each_pair's_order": {"agree": 2, "disagree": 0, "too_close_to_tell": 1}, "mean_difference": 7.83, "mean_absolute_difference_as_percent_of_the_mean_size": 5.1, "mean_absolute_difference_in_changes_between_members_as_percent_of_their_mean_size": 29.2}, "PBEsol against r²SCAN+rVV10": {"on_each_member's_sign": {"agree": 3, "disagree": 0}, "on_each_pair's_order": {"agree": 3, "disagree": 0}, "mean_difference": -1.37, "mean_absolute_difference_as_percent_of_the_mean_size": 2.4, "mean_absolute_difference_in_changes_between_members_as_percent_of_their_mean_size": 40.0}, "HSE06 against r²SCAN+rVV10": {"on_each_member's_sign": {"agree": 3, "disagree": 0}, "on_each_pair's_order": {"agree": 3, "disagree": 0}, "mean_difference": 19.4, "mean_absolute_difference_as_percent_of_the_mean_size": 12.5, "mean_absolute_difference_in_changes_between_members_as_percent_of_their_mean_size": 45.9}, "LDA against r²SCAN+rVV10": {"on_each_member's_sign": {"agree": 2, "disagree": 0}, "on_each_pair's_order": {"agree": 1, "disagree": 0}, "mean_difference": -0.8, "mean_absolute_difference_as_percent_of_the_mean_size": 2.7, "mean_absolute_difference_in_changes_between_members_as_percent_of_their_mean_size": 119.4}}}, {"quantity": "the barrier on the lowest free path found, in meV per formula unit", "methods_and_checks": ["DFT, from structures that the learned potential PET-MAD proposed. Each semilocal functional has its own relaxations, and any other method is a single point on those of r²SCAN+rVV10. A film is a bulk cell, strained from its own composition's stress-free polar phase. A barrier is its top over the starting state, so it leaves out the larger climb from any lower structure on the way. On a free path the rows of atoms needn't reverse in step, so its barrier depends on the cell's size. The main method is r²SCAN+rVV10. The other methods have only the saddle that is highest in the main one. Barriers have no measured values. The nearest checks against measurements follow, for r²SCAN+rVV10. The steepest slope of a uniform reversal's energy against its polarisation, on the route where it's least, against the coercive fields along c of (111) HfO2 films with Ce, Y or Zr: 7.7 times as large on 5 values (mark 50%). This missed our marks. Films switch by nuclei and moving walls."], "members": [{"member": "n = 0 (Hf32O64)", "r²SCAN+rVV10": 33.2, "r²SCAN": 34.0, "PBEsol": 32.2, "LDA": 34.0, "HSE06": 36.1}, {"member": "n = 1 (Hf30Sc2O63)", "note": "Its own record lists a doubt. In PET-MAD the free path passes through a structure 52 meV per formula unit below both polar states. The barrier that is given counts from the start, and the climb out of that structure is larger.", "r²SCAN+rVV10": 29.7, "r²SCAN": 28.8, "PBEsol": 27.3, "LDA": 30.6, "HSE06": 30.8}, {"member": "n = 2 (Hf28Sc4O62)", "note": "The free path began as the route across the cation planes. Its own record lists a doubt. On the route across the cation planes, in r²SCAN+rVV10, r²SCAN, PBEsol and LDA, an atom ends on another site than its own, as when it fills a vacancy. That hop is part of the route's energies and of the charge that it moves. In PET-MAD the free path passes through a structure 39 meV per formula unit below both polar states. The barrier that is given counts from the start, and the climb out of that structure is larger.", "r²SCAN+rVV10": 26.1, "r²SCAN": 26.6, "PBEsol": 23.5, "LDA": 24.6, "HSE06": 26.3}], "agreement": {"margin": 2.0, "all methods": {"on_each_member's_sign": {"agree": 3, "disagree": 0}, "on_each_pair's_order": {"agree": 3, "disagree": 0}}, "r²SCAN against r²SCAN+rVV10": {"on_each_member's_sign": {"agree": 3, "disagree": 0}, "on_each_pair's_order": {"agree": 3, "disagree": 0}, "mean_difference": 0.133, "mean_absolute_difference_as_percent_of_the_mean_size": 2.5, "mean_absolute_difference_in_changes_between_members_as_percent_of_their_mean_size": 23.9}, "PBEsol against r²SCAN+rVV10": {"on_each_member's_sign": {"agree": 3, "disagree": 0}, "on_each_pair's_order": {"agree": 3, "disagree": 0}, "mean_difference": -2.0, "mean_absolute_difference_as_percent_of_the_mean_size": 6.7, "mean_absolute_difference_in_changes_between_members_as_percent_of_their_mean_size": 22.5}, "LDA against r²SCAN+rVV10": {"on_each_member's_sign": {"agree": 3, "disagree": 0}, "on_each_pair's_order": {"agree": 3, "disagree": 0}, "mean_difference": 0.0667, "mean_absolute_difference_as_percent_of_the_mean_size": 3.6, "mean_absolute_difference_in_changes_between_members_as_percent_of_their_mean_size": 33.8}, "HSE06 against r²SCAN+rVV10": {"on_each_member's_sign": {"agree": 3, "disagree": 0}, "on_each_pair's_order": {"agree": 3, "disagree": 0}, "mean_difference": 1.4, "mean_absolute_difference_as_percent_of_the_mean_size": 4.7, "mean_absolute_difference_in_changes_between_members_as_percent_of_their_mean_size": 38.0}}}, {"quantity": "the polarisation that reverses by the tetragonal structure, in μC/cm²", "methods_and_checks": ["DFT, from structures that the learned potential PET-MAD proposed. Each semilocal functional has its own relaxations, and any other method is a single point on those of r²SCAN+rVV10. A film is a bulk cell, strained from its own composition's stress-free polar phase. The nearest checks against measurements follow, for r²SCAN+rVV10. The polarisation by the tetragonal route, against spontaneous ones inferred from Y-doped HfO2 films: 12% off on 3 values (mark 20%). This met our marks. That polarisation, against √3 times the remanent one of (111) HfO2 films with Ce, Y or Zr: 2.1 times as large on 5 values (mark 20%); the changes are 46% off; 2 of 2 go the right way. This missed our marks. A remanent value counts only the part of a film that is polar and switches."], "members": [{"member": "n = 0 (Hf32O64)", "r²SCAN+rVV10": 60.4, "r²SCAN": 58.7, "PBEsol": 60.4, "LDA": 62.2}, {"member": "n = 1 (Hf30Sc2O63)", "r²SCAN+rVV10": 56.1, "r²SCAN": 54.7, "PBEsol": 56.3, "LDA": 57.9}, {"member": "n = 2 (Hf28Sc4O62)", "r²SCAN+rVV10": 46.7, "r²SCAN": 45.8, "PBEsol": 47.1, "LDA": 47.7}], "agreement": {"margin": 0.3, "all methods": {"on_each_member's_sign": {"agree": 3, "disagree": 0}, "on_each_pair's_order": {"agree": 3, "disagree": 0}}, "r²SCAN against r²SCAN+rVV10": {"on_each_member's_sign": {"agree": 3, "disagree": 0}, "on_each_pair's_order": {"agree": 3, "disagree": 0}, "mean_difference": -1.33, "mean_absolute_difference_as_percent_of_the_mean_size": 2.5, "mean_absolute_difference_in_changes_between_members_as_percent_of_their_mean_size": 5.8}, "PBEsol against r²SCAN+rVV10": {"on_each_member's_sign": {"agree": 3, "disagree": 0}, "on_each_pair's_order": {"agree": 3, "disagree": 0}, "mean_difference": 0.2, "mean_absolute_difference_in_changes_between_members_as_percent_of_their_mean_size": 2.9}, "LDA against r²SCAN+rVV10": {"on_each_member's_sign": {"agree": 3, "disagree": 0}, "on_each_pair's_order": {"agree": 3, "disagree": 0}, "mean_difference": 1.53, "mean_absolute_difference_as_percent_of_the_mean_size": 2.8, "mean_absolute_difference_in_changes_between_members_as_percent_of_their_mean_size": 5.8}}}, {"quantity": "the polarisation that reverses across the cation planes, in μC/cm²", "methods_and_checks": ["DFT, from structures that the learned potential PET-MAD proposed. Each semilocal functional has its own relaxations, and any other method is a single point on those of r²SCAN+rVV10. A film is a bulk cell, strained from its own composition's stress-free polar phase. The nearest checks against measurements follow, for r²SCAN+rVV10. The polarisation by the tetragonal route, against spontaneous ones inferred from Y-doped HfO2 films: 12% off on 3 values (mark 20%). This met our marks. That polarisation, against √3 times the remanent one of (111) HfO2 films with Ce, Y or Zr: 2.1 times as large on 5 values (mark 20%); the changes are 46% off; 2 of 2 go the right way. This missed our marks. A remanent value counts only the part of a film that is polar and switches."], "members": [{"member": "n = 0 (Hf32O64)", "r²SCAN+rVV10": 66.7, "r²SCAN": 67.8, "PBEsol": 66.7, "LDA": 67.1}, {"member": "n = 1 (Hf30Sc2O63)", "r²SCAN+rVV10": 66.6, "r²SCAN": 67.4, "PBEsol": 66.5, "LDA": 67.0}, {"member": "n = 2 (Hf28Sc4O62)", "note": "Its own record lists a doubt. On the route across the cation planes, in r²SCAN+rVV10, r²SCAN, PBEsol and LDA, an atom ends on another site than its own, as when it fills a vacancy. That hop is part of the route's energies and of the charge that it moves.", "r²SCAN+rVV10": 71.4, "r²SCAN": 71.7, "PBEsol": 71.1, "LDA": 72.0}], "agreement": {"margin": 0.3, "all methods": {"on_each_member's_sign": {"agree": 3, "disagree": 0}, "on_each_pair's_order": {"agree": 2, "disagree": 0, "too_close_to_tell": 1}}, "r²SCAN against r²SCAN+rVV10": {"on_each_member's_sign": {"agree": 3, "disagree": 0}, "on_each_pair's_order": {"agree": 2, "disagree": 0, "too_close_to_tell": 1}, "mean_difference": 0.733, "mean_absolute_difference_as_percent_of_the_mean_size": 1.1, "mean_absolute_difference_in_changes_between_members_as_percent_of_their_mean_size": 16.7}, "PBEsol against r²SCAN+rVV10": {"on_each_member's_sign": {"agree": 3, "disagree": 0}, "on_each_pair's_order": {"agree": 2, "disagree": 0, "too_close_to_tell": 1}, "mean_difference": -0.133, "mean_absolute_difference_as_percent_of_the_mean_size": 0.2, "mean_absolute_difference_in_changes_between_members_as_percent_of_their_mean_size": 6.3}, "LDA against r²SCAN+rVV10": {"on_each_member's_sign": {"agree": 3, "disagree": 0}, "on_each_pair's_order": {"agree": 2, "disagree": 0, "too_close_to_tell": 1}, "mean_difference": 0.467, "mean_absolute_difference_as_percent_of_the_mean_size": 0.7, "mean_absolute_difference_in_changes_between_members_as_percent_of_their_mean_size": 4.2}}}]}